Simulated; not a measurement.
{"formula": "CuAlSi", "space_group": "F-43m", "property": "relaxed structure and formation energy", "method": {"name": "r²SCAN", "program": "dft", "known_error": "On alloys and other crystals with few anions or none in our tests, it missed measured formation enthalpies by 0.05 eV per atom and volumes by 1.5% on average. Its competing phases and elements may have used any of our builds. Put on one zero, their energies agreed within 0.13 meV per atom in nine of ten, but about one magnetic run in fifty ended in another state."}, "notes": ["A learned potential took the relaxation's first steps, and DFT finished it. No distortion of lower symmetry was looked for, except any that an order of spins or orbitals brings, so the crystal may be unstable against one.", "The hull is built from a list of measured and predicted phases of these elements, in the same method. Most of those were relaxed by a learned potential and then loosely by DFT, which in a few left the potential's cell as it was.", "In our tests the cohesive energies of 22 transition metals missed by 0.4 eV per atom on average, and a compound carries its elements' errors in proportion.", "The states at the Fermi level are averaged over about 0.1 eV.", "The formation energy is relative to fcc Cu, fcc Al and diamond Si.", "Our list of phases has no other structure of this formula, so none was compared."], "values": {"formation_energy_eV_per_atom": -0.094, "energy_above_hull_meV_per_atom": 64, "cohesive_energy_eV_per_atom": 4.15, "band_gap_eV": 0.0, "states_at_fermi_level_per_eV_per_atom": 0.21, "unenhanced_sommerfeld_coefficient_mJ_per_K2_per_mol_of_atoms": 0.5, "density_g_per_cm3": 4.44, "volume_Å3_per_atom": 14.79, "magnetic_order": "none", "dimensions_of_bonding": 3, "is_polar": false, "nearest_neighbours_Å": {"Cu–Al": 2.43, "Cu–Si": 2.43}, "neighbours": {"Cu": "4 Al at 2.43 Å and 4 Si at 2.43 Å", "Al": "4 Cu at 2.43 Å and 6 Si at 2.81 Å", "Si": "4 Cu at 2.43 Å and 6 Al at 2.81 Å"}, "shortest_distances_of_other_pairs_Å": {"Cu–Cu": 3.97, "Al–Al": 3.97, "Si–Si": 3.97}, "lowest_mixture_of_other_formulas": [{"formula": "CuAl", "space_group": "C2/m", "share_of_atoms": 0.667, "formation_energy_eV_per_atom": -0.238, "structure_is_from": "the Materials Project"}, {"formula": "Si", "share_of_atoms": 0.333}], "energy_above_that_mixture_meV_per_atom": 64}, "structure": {"cell": {"a": 5.619}, "sites": [["Cu", "4a", 0, 0, 0], ["Al", "4c", 0.25, 0.25, 0.25], ["Si", "4d", 0.75, 0.75, 0.75]], "relaxed_in": "r²SCAN", "before_relaxation": {"source": "a calculated one from the Alexandria database", "space_group": "F-43m", "cell": {"a": 5.674}, "sites": [["Cu", "4a", 0, 0, 0], ["Al", "4c", 0.25, 0.25, 0.25], ["Si", "4d", 0.75, 0.75, 0.75]]}}, "notes_on_the_results": {"notes": ["No lower state came from starting with parallel spins."]}, "run_times": {"relaxation_and_ground_state": ["The learned potential PET-MAD, first guess at the structure, which DFT may not use (3 atoms): 9 s on 4 vCPUs (AMD EPYC).", "r²SCAN single point, 4 runs (3 atoms): from 4 s (9×9×9 k-mesh, light settings) to 5 s (9×9×9 k-mesh, spin-polarised, light settings) on 4 vCPUs, summing to 19 s.", "r²SCAN relaxation, 2 runs (3 atoms): 11 s (1,024 k-points, 4 steps) and 30 s (17×17×17 k-mesh, 5 steps) on 4 vCPUs (Intel Xeon).", "r²SCAN single point with band energies (3 atoms, 1,024 k-points, bands at 177 k-points): 7 s on 4 vCPUs (Intel Xeon).", "Together these used 5.1 vCPU-minutes."]}}